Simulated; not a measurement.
{"formula": "KTbHgBr6", "space_group": "P-31c", "property": "band gap", "method": {"name": "HSE06, without phonons or spin–orbit coupling, but for the values that name the coupling", "program": "our DFT code", "known_error": "In our tests on six semiconductors with 4f electrons in the core, HSE06's gap was narrower than the measured one, mostly an edge of absorption, by 0.35 eV on average and by up to 0.6."}, "notes": ["Real 4f levels can lie within the gap, and absorb light below it.", "The remaining notes are on the crystal's structure and ground state.", "Tb is calculated as trivalent, with its 4f electrons held in the core, so their moment and levels are left out. Its PAW file is pslibrary's, regenerated with an added f projector that was set by agreement with VASP.", "The ground state's values with spin–orbit coupling are our DFT code's without it, plus the changes that VASP finds in r²SCAN, since our DFT code can't add it with our PAW files that hold 4f electrons in the core."], "structure": {"cell": {"a": 7.224, "c": 13.821}, "sites": [["K", "2b", 0, 0, 0], ["Tb", "2c", "1/3", "2/3", 0.25], ["Hg", "2d", "2/3", "1/3", 0.25], ["Br", "12i", 0.0012, 0.37, 0.1316]], "relaxed_in": "r²SCAN+rVV10", "starting_structure": "a calculated one from the Alexandria database"}, "values": {"band_gap_eV": 3.46, "gap_type": "direct", "valence_top_at": "Γ", "conduction_bottom_at": "Γ", "least_direct_gap_eV": 3.46, "band_gap_with_spin_orbit_eV": 3.37, "least_direct_gap_with_spin_orbit_eV": 3.37}, "ground_state": {"method": "r²SCAN+rVV10", "program": "our DFT code", "energy_above_hull_meV_per_atom": 48, "band_gap_eV": 2.74, "band_gap_with_spin_orbit_eV": 2.65, "magnetic_order_without_4f_moments": "none"}, "notes_on_the_results": {"notes": ["The gap with spin–orbit coupling is HSE06's, less the 0.09 eV that the coupling takes from the gap in VASP's r²SCAN on this structure. That is only an estimate. The least direct gap with it is estimated in the same way. The coupling can't be added in our DFT code, since our PAW files with 4f electrons in the core are only scalar-relativistic."]}, "run_times": {"this_property": ["Our DFT code, HSE06 single point with band energies (18 atoms, 32 k-points, bands at 2 k-points): 65 s on 32 vCPUs (AMD EPYC)."]}}